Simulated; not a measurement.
{"formula": "SrTa3Se6", "space_group": "P6_3/mcm", "property": "optical response and colour of a metal", "method": {"name": "r²SCAN+rVV10", "program": "dft", "known_error": "In our tests on 21 metals, its reflectance near 633 nm missed the measured one by 4 percentage points in the median, but by 19 to 28 in copper, TiN and AuAl₂, and in an earlier test by 38 in VN."}, "notes": ["The spectrum is that of independent particles, without local fields or spin–orbit coupling. The free electrons' damping isn't calculated, but taken as 0.1 eV. The transitions between bands are smeared by 0.1 eV, and their lifetimes, which would smooth peaks and dips, are left out.", "A reflectance is a flat surface's at normal incidence, and the colour is that of its mirror reflection in daylight. They and ε are means over polarisations. The film is free-standing and has that mean ε, and the sunlight is AM1.5G. The sphere is far smaller than the wavelength, and a value for a range is a mean over photon energy.", "The lowest plasmon is taken as the first energy at which ε₁ rises through zero with an ε₂ under 2, or under 5 if that zero is sharp. The strongest peak of energy loss can lie far higher."], "values": {"unscreened_plasma_energy_of_free_electrons_eV": 2.08, "least_unscreened_plasma_energy_over_polarisations_eV": 1.29, "polarisation_of_plasmon_and_onset": "across c", "lowest_plasmon_eV": 0.74, "interband_onset_eV": null, "width_of_clear_window_above_plasmon_eV": 0.98, "reflectance_percent": {"450 nm": 34, "550 nm": 34, "633 nm": 33, "650 nm": 33}, "permittivity_at_633_nm": {"ε1": 13, "ε2": 4.8}, "interband_ε2": {"0.5 eV": 0.12, "0.75 eV": 0.0, "1 eV": 0.0, "1.25 eV": 0.0, "1.5 eV": 0.04, "2 eV": 5.0, "3 eV": 7.1, "5 eV": 11}, "colour_CIELAB": {"L*": 65, "a*": -3, "b*": 0, "C*": 3}, "sunlight_absorbed_by_an_opaque_piece_percent": 71, "daylight_through_a_10_nm_film_percent": 45, "width_of_hyperbolic_range_eV": 0.11, "absorption_of_a_small_sphere_in_water_um2_per_um3": {"400 to 700 nm": 7.7, "700 to 1350 nm": 0.37}, "mean_interband_ε2_from_800_to_2500_nm": 0.01}, "structure": {"cell": {"a": 6.016, "c": 15.625}, "sites": [["Sr", "2b", 0, 0, 0], ["Ta", "2a", 0, 0, 0.25], ["Ta", "4c", "1/3", "2/3", 0.25], ["Se", "12k", 0.3383, 0, 0.1443]], "relaxed_in": "r²SCAN+rVV10", "starting_structure": "a guess, made by putting other elements into another crystal's structure, and relaxing or resizing it with learned potentials"}, "ground_state": {"method": "r²SCAN+rVV10", "program": "dft", "energy_above_hull_meV_per_atom": 0, "magnetic_order": "none"}, "notes_on_the_results": {"notes": ["The free electrons' plasma energy is 2.08 eV (2.4 across c and 1.3 along c). The plasmon is given for light polarised across c, where the crystal conducts best. With the transitions between bands, the lowest plasmon lies at 0.74 eV, where that polarisation's ε₁ rises through zero and ε₂, with the free electrons' part, is 1.3. By axis, the lowest plasmons are: 0.74 eV across c and 0.54 eV along c.", "Up to 8 eV, the mean ε₂ of the transitions between bands has local peaks of 9.1 at 2.5 eV, 12 at 4.8 eV and 10 at 6.1 eV. For light polarised across c, the ε₂ of the transitions between bands is already over 1 at 0.3 eV, the lowest energy that is looked at, so no onset is given. But it falls under 1 higher up. Counting only energies below 5 eV, it stays there longest from 0.38 eV, and that stretch ends at 1.73 eV. It stays under 1 from the plasmon up to 1.73 eV, which is a clear window of 0.98 eV.", "At 633 nm, by axis, ε is 15 + 6.6i across c and 8.4 + 1.2i along c. Depending on the polarisation, it reflects 37% across c and 24% along c, a contrast of 13 points.", "Between 0.5 and 5 eV, a small sphere of it in water absorbs with its most prominent peak at 0.65 eV, where its cross-section for each volume is 23 μm² per μm³ and ε is −3.4 + 2.0i for the polarisation that absorbs most. By 5 eV that cross-section has risen further, to 31. The sphere's plasmon needs ε₁ near −3.5 and a small ε₂.", "From 0.58 eV to 0.69 eV the crystal is hyperbolic: ε₁ is negative for one polarisation and positive for another, and in both larger in size than ε₂. The loss matters least at 0.61 eV, where ε is −5.3 + 2.4i across c and 1.7 + 0.72i along c. Its lower end is set by the positive ε₁, and just beyond it ε is 0.74 + 0.89i along c. Its upper end is set by the negative ε₁, and just beyond it ε is −1.4 + 1.6i across c."]}, "run_times": {"this_property": ["r²SCAN+rVV10 single point with independent-particle optics (20 atoms, 147 k-points, 322 bands, k·p interpolation between the k-points): 67 s on 16 vCPUs (Intel Xeon)."]}}